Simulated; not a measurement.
{"material": "amorphous Zr₀.₉Ti₀.₁O₂ on 4H-SiC", "family": "amorphous insulators on GaN and silicon carbide", "design": {"channel": "4H-SiC", "host": "Zr", "guest": "Ti", "share": 0.1, "nitrogen": 0}, "what": "band alignment of amorphous Zr₀.₉Ti₀.₁O₂ on 4H-SiC(0001)", "method": "The line-up is the mean of 10 stacks in r²SCAN, and the insulator's edges are the median of 6 vibrating cells in dielectric-dependent PBE0. All were quenched with the learned potential PET-MAD. The channel's edges are HSE06's, with spin–orbit coupling. The code is our DFT code, but for the channel's lattice and spin–orbit shift and the permittivity, which are VASP's. The interfaces are abrupt, with no interlayer. A stack has a gap if r²SCAN gives it over 0.3 eV at its one k-point. The others are averaged in, and the barriers are unsound if they are the majority. The optical permittivity is from r²SCAN in VASP.", "check_against_measurements": {"summary": "Barriers for holes were compared with 18 photoemission values from three groups, mostly of simple oxides on GaN. A change of insulator within one group's values was 0.63 eV off, against 1.03 eV for predicting no change, but among the metal oxides alone it was hardly better than predicting no change. Barriers for electrons failed the same check (1.6 eV off, no better than no change), and oxynitrides, the interface's own dipole and the other properties are unchecked.", "properties": {"barrier for holes": {"bar": "missed, with an error in a change of 0.63 eV, where 0.5 was allowed and predicting no change gives 1.03", "least_change_taken_as_resolved": "0.65 eV"}}, "failed": {"barrier for electrons": "an error in a change of 1.63 eV, against a bar of 0.50 and 1.60 for predicting no change"}}, "known_limit": "Against 12 measured cases on GaN and SiC, ten of this method's conduction edges were within about 0.8 eV, as often high as low. MgO's was about 3 eV too low, and that of an oxide of Al and Ti 1.5 eV too high. So a change in the barrier for electrons between insulators was no better than predicting none.", "caveats": ["By our own rule, a cell is partly crystallised if its cations' strongest Bragg peak is over half a perfect crystal's. Glassy ones have 0.15 to 0.4 of it, and some lie between.", "The hybrid's gaps of these glasses can miss those of real films by about 2 eV either way. Silica's is 9.9 eV against a measured 8.9 (Afanas'ev and Stesmans, 2000), and MgO's barriers on GaN are 2.3 eV for holes and 0.1 for electrons, against a measured 1.2 and 2.8 (Supardan and colleagues, 2019)."], "percent_of_stacks_with_a_gap": 100.0, "channel_gap_ev": 3.137, "values": {"electron_barrier_ev": 0.356, "hole_barrier_ev": 2.034, "insulator_gap_ev": 5.527, "density_g_cm3": 5.157, "optical_permittivity": 4.598}, "standard_errors_of_sampling": {"electron_barrier_ev": 0.111, "hole_barrier_ev": 0.083, "insulator_gap_ev": 0.1, "density_g_cm3": 0.04, "optical_permittivity": 0.024}, "partly_crystallised_but_counted_with_the_rest": {"stacks": "0 of 10", "cells_of_the_glass": "0 of 6"}, "definitions": "The barrier for holes is the channel's valence edge less the insulator's, and that for electrons is the insulator's conduction edge less the channel's. By our own rule, the glass's valence edge passes over one filled level for every 20 anions, which in oxides usually puts it 0.2 to 0.7 eV under the highest, and with nitrogen can put it further. Its conduction edge passes over up to as many empty levels that are spread over fewer than ten atoms.", "run_times": ["r²SCAN and HSE06 on the channel's crystal in our DFT code (8 atoms): 8 s on 16 vCPUs (Intel Xeon).", "melt, quench and vibrations of the glass with PET-MAD, 6 runs (99 atoms): 1,673 to 2,534 s each on 4 vCPUs (AMD EPYC, Intel Xeon).", "r²SCAN relaxation of the glass in our DFT code, 6 runs (99 atoms): 88 to 442 s each on 16 vCPUs (AMD EPYC, Intel Xeon).", "levels of the glass in our DFT code, once with HSE06 and twice with dielectric-dependent PBE0, 6 runs (99 atoms): 208 to 513 s each on 16 vCPUs (AMD EPYC, Intel Xeon).", "melt and quench of the insulator on the channel with PET-MAD, 10 runs (273 atoms): 1,395 to 2,057 s each on 16 vCPUs (AMD EPYC).", "r²SCAN relaxation of the stack in our DFT code, 10 runs (369 atoms): 196 to 669 s each on 16 vCPUs (Intel Xeon)."]}